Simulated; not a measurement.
{"formula": "BaMo(PO4)2", "space_group": "P-1", "property": "Raman spectrum", "method": {"name": "harmonic modes at Γ, from force constants by displacements in r²SCAN+U", "program": "The DFT code, with our own scripts for the modes and their symmetries", "known_error": "In our tests on 11 magnets with a gap, ten of them with a U, half of 62 measured Raman lines were met within 1.2%, and nine in ten within 3.8%."}, "notes": ["Only a few kinds of bond are examined in naming a mode's motion, so it may also stretch others.", "Scattering by magnons is left out.", "Wavevectors q are in the reciprocal axes of the conventional cell.", "The remaining notes are on the crystal's structure and ground state.", "The gap in r²SCAN+U may be too narrow, but a U on Mo or W can also open a gap in a crystal that is really a metal.", "r²SCAN+U can choose the wrong magnetic order, or give one to a crystal that really has none.", "With a U, an order of the d orbitals can distort a crystal far more than it really does."], "caution": "Some of these results are doubtful; see the notes after them.", "values": {"lines_allowed_by_symmetry": 15, "strongest_line_cm-1": null, "strongest_line_percent_of_area": null, "strongest_line_efficiency_1e-9_per_cm_per_sr": null, "total_efficiency_1e-9_per_cm_per_sr": null, "lines": [{"frequency_cm-1": 104, "symmetry": "Ag", "kinetic_energy_and_motion": "O 99%; turns PO₄ groups"}, {"frequency_cm-1": 159, "symmetry": "Ag", "kinetic_energy_and_motion": "O 77%, P 23%; shifts PO₄ groups"}, {"frequency_cm-1": 196, "symmetry": "Ag", "kinetic_energy_and_motion": "O 75%, P 25%; shifts PO₄ groups"}, {"frequency_cm-1": 212, "symmetry": "Ag", "kinetic_energy_and_motion": "O 73%, P 27%; shifts PO₄ groups"}, {"frequency_cm-1": 254, "symmetry": "Ag", "kinetic_energy_and_motion": "O 100%; turns PO₄ groups"}, {"frequency_cm-1": 357, "symmetry": "Ag", "kinetic_energy_and_motion": "O 83%, P 17%"}, {"frequency_cm-1": 421, "symmetry": "Ag", "kinetic_energy_and_motion": "O 99%; bends PO₄ groups"}, {"frequency_cm-1": 463, "symmetry": "Ag", "kinetic_energy_and_motion": "O 99%; bends PO₄ groups"}, {"frequency_cm-1": 524, "symmetry": "Ag", "kinetic_energy_and_motion": "O 71%, P 29%; bends PO₄ groups"}, {"frequency_cm-1": 568, "symmetry": "Ag", "kinetic_energy_and_motion": "O 63%, P 37%; bends PO₄ groups"}, {"frequency_cm-1": 656, "symmetry": "Ag", "kinetic_energy_and_motion": "O 74%, P 26%; bends PO₄ groups"}, {"frequency_cm-1": 897, "symmetry": "Ag", "kinetic_energy_and_motion": "O 65%, P 35%; stretches P–O antisymmetrically"}, {"frequency_cm-1": 1005, "symmetry": "Ag", "kinetic_energy_and_motion": "O 72%, P 28%; stretches P–O antisymmetrically"}, {"frequency_cm-1": 1026, "symmetry": "Ag", "kinetic_energy_and_motion": "O 91%; stretches P–O"}, {"frequency_cm-1": 1177, "symmetry": "Ag", "kinetic_energy_and_motion": "O 58%, P 42%; stretches P–O antisymmetrically"}], "optical_modes_by_where_symmetry_allows_them": {"Raman": "15Ag", "infrared": "18Au"}}, "structure": {"cell": {"a": 4.881, "b": 4.901, "c": 7.862, "alpha": 85.58, "beta": 86.2, "gamma": 65.49}, "sites": [["Ba", "1a", 0, 0, 0], ["Mo", "1b", 0, 0, 0.5], ["P", "2i", 0.3691, 0.3729, 0.2896], ["O", "2i", 0.2295, 0.2437, 0.4383], ["O", "2i", 0.2504, 0.714, 0.3097], ["O", "2i", 0.2833, 0.7744, 0.6886], ["O", "2i", 0.3079, 0.3168, 0.1127]], "relaxed_in": "r²SCAN+U (U = 2.7 eV on Mo)", "starting_structure": "a measured one from the Crystallography Open Database"}, "ground_state": {"method": "r²SCAN+U", "program": "dft", "energy_above_hull_meV_per_atom": 0, "magnetic_order": "antiferromagnetic"}, "notes_on_the_results": {"notes": ["The lines' areas aren't calculated. The DFT code gives a magnet's only in a GGA, and in PBEsol without a U this one has no gap, or almost none.", "Its harmonic spectrum, by frozen waves, leaves it unsettled whether any mode is imaginary. The lowest came out at 11i cm⁻¹ at q = (1/2, 1/2, 1/2).", "The remaining notes are on the crystal's structure and ground state.", "The crystal's relaxation began in space group C2/m with 12 atoms in the primitive cell, and didn't keep that symmetry."]}, "run_times": {"this_property": ["r²SCAN+U finite-difference Γ-point phonons with their ground state (24 atoms, 54 k-points, spin-polarised): 77 min on 16 vCPUs (AMD EPYC).", "PBEsol single point (24 atoms, 36 k-points, spin-polarised): 12 s on 16 vCPUs (AMD EPYC).", "Together these used 21 vCPU-hours."]}}